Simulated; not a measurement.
{"formula": "La3Pd3Zn", "space_group": "Cmcm", "property": "plasma frequency and Fermi velocity", "method": {"name": "r²SCAN", "program": "The DFT code and BoltzTraP2 26.3.1", "known_error": "In our tests on 28 metals, its plasma frequencies missed the measured ones by 13% in the median and were mostly too high, most of all in the magnets Fe and FeSn, at 1.7 and 2.6 times the measured."}, "notes": ["BoltzTraP2 interpolated the bands from 303 irreducible k-points. The sums over the Fermi surface are at 300 K, without spin–orbit coupling. The plasma frequency is Drude's, unscreened. All electrons are taken to have one mean free path λ, which isn't calculated. Correlations that make electrons heavier are left out."], "structure": {"cell": {"a": 4.383, "b": 10.7, "c": 14.214}, "sites": [["La", "4c", 0, 0.0219, 0.25], ["La", "8f", 0, 0.2951, 0.1027], ["Pd", "4c", 0, 0.741, 0.25], ["Pd", "8f", 0, 0.4222, 0.5883], ["Zn", "4a", 0, 0, 0]], "relaxed_in": "r²SCAN", "starting_structure": "a calculated one from the Alexandria database"}, "values": {"plasma_frequency_eV": 2.81, "rms_fermi_velocity_1e5_m_per_s": 3.16, "resistivity_times_mean_free_path_1e-16_ohm_m2": 21.7, "lowest_plasma_frequency_eV": 2.21, "highest_plasma_frequency_eV": 3.67, "resistivity_times_mean_free_path_along_best_axis_1e-16_ohm_m2": 13.9, "resistivity_times_mean_free_path_along_worst_axis_1e-16_ohm_m2": 31.0}, "ground_state": {"method": "r²SCAN", "program": "dft", "energy_above_hull_meV_per_atom": 43, "magnetic_order": "none"}, "notes_on_the_results": {"notes": ["The plasma frequency is 3.67 eV along a, 2.31 along c and 2.21 along b, with a root mean square of 2.81. On their own k-mesh, these sums have 0.72 states per eV and atom at the Fermi level.", "The resistivity times λ is 13.9 × 10⁻¹⁶ Ω m² along a, 29.2 along c and 31.0 along b, with a harmonic mean of 21.7."]}, "run_times": {"this_property": ["r²SCAN single point with band energies, 5 runs (14 atoms, 180 k-points): from 26 s (bands at 134 k-points) to 2.4 min (bands at 303 k-points) on 16 vCPUs (Intel Xeon), summing to 5.5 min.", "BoltzTraP2, band interpolation and Boltzmann transport, 3 runs (14 atoms, 9 bands): from 3 s (134 irreducible k-points) to 4 s (303 irreducible k-points) on 4 vCPUs (AMD EPYC), summing to 11 s.", "Together these used 88 vCPU-minutes."]}}